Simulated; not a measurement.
{"formula": "CaNi4As2", "space_group": "P4_2/mnm", "property": "optical response and colour of a metal", "method": {"name": "r²SCAN", "program": "dft", "known_error": "In our tests on 21 metals, its reflectance near 633 nm missed the measured one by 4 percentage points in the median, but by 19 to 28 in copper, TiN and AuAl₂, and in an earlier test by 38 in VN."}, "notes": ["The spectrum is that of independent particles, without local fields or spin–orbit coupling. The free electrons' damping isn't calculated, but taken as 0.1 eV. The transitions between bands are smeared by 0.1 eV, and their lifetimes, which would smooth peaks and dips, are left out.", "A reflectance is a flat surface's at normal incidence, and the colour is that of its mirror reflection in daylight. They and ε are means over polarisations. The film is free-standing and has that mean ε, and the sunlight is AM1.5G. The sphere is far smaller than the wavelength, and a value for a range is a mean over photon energy.", "The lowest plasmon is taken as the first energy at which ε₁ rises through zero with an ε₂ under 2, or under 5 if that zero is sharp. The strongest peak of energy loss can lie far higher. Over 8 eV ε₁ often grazes zero, so the plasmon can be many eV wide, and another zero could have counted. Its energy hasn't been tested against measurement."], "structure": {"cell": {"a": 7.294, "c": 3.669}, "sites": [["Ca", "2a", 0, 0, 0], ["Ni", "8i", 0.1567, 0.5828, 0], ["As", "4f", 0.2783, 0.2783, 0]], "relaxed_in": "r²SCAN", "starting_structure": "a calculated one, made by putting other elements into a structure from the Materials Project or the Crystallography Open Database and relaxing it with the learned potential PET-OMat"}, "values": {"unscreened_plasma_energy_of_free_electrons_eV": 3.17, "least_unscreened_plasma_energy_over_polarisations_eV": 2.95, "polarisation_of_plasmon_and_onset": "along c", "lowest_plasmon_eV": 17.37, "interband_onset_eV": null, "reflectance_percent": {"450 nm": 47, "550 nm": 52, "633 nm": 52, "650 nm": 53}, "permittivity_at_633_nm": {"ε1": -2.5, "ε2": 15}, "interband_ε2": {"0.5 eV": 91, "0.75 eV": 54, "1 eV": 37, "1.25 eV": 27, "1.5 eV": 17, "2 eV": 15, "3 eV": 8.2, "5 eV": 5.7}, "plasmonic_quality_−ε1/ε2_at_633_nm": 0.17, "colour_CIELAB": {"L*": 77, "a*": -1, "b*": 5, "C*": 5}, "sunlight_absorbed_by_an_opaque_piece_percent": 41, "daylight_through_a_10_nm_film_percent": 32, "width_of_hyperbolic_range_eV": 0.0, "absorption_of_a_small_sphere_in_water_um2_per_um3": {"400 to 700 nm": 23, "700 to 1350 nm": 6.4}, "mean_interband_ε2_from_800_to_2500_nm": 41}, "ground_state": {"method": "r²SCAN", "program": "dft", "energy_above_hull_meV_per_atom": 16, "magnetic_order": "none"}, "notes_on_the_results": {"notes": ["The free electrons' plasma energy is 3.17 eV (3.0 across c and 3.6 along c). The plasmon is given for light polarised along c, where the crystal conducts best. That polarisation's ε₁ first rises through zero at 3.83 eV, but with an ε₂ of 6.6 that is too damped to count as a plasmon. The lowest zero that is sharp, or has little loss, is the plasmon at 17.37 eV.", "Up to 8 eV, the mean ε₂ of the transitions between bands has a local peak of 7.0 at 5.6 eV. For light polarised along c, the ε₂ of the transitions between bands is already over 1 at 0.3 eV, the lowest energy that is looked at, so no onset is given. A clear window, in which it stays under 1 just above the plasmon, is looked for only where the plasmon lies under 5 eV.", "At 633 nm, depending on the polarisation, it reflects 52% across c and 54% along c, a contrast of 2 points.", "Between 0.5 and 5 eV, a small sphere of it in water absorbs with its most prominent peak at 3.68 eV, where its cross-section for each volume is 51 μm² per μm³ and ε is −0.27 + 5.7i for the polarisation that absorbs most. The sphere's plasmon needs ε₁ near −3.5 and a small ε₂.", "From 6.88 eV to 7.62 eV, ε₁ is negative for one polarisation and positive for another, and that is the widest of several such stretches. But to count as hyperbolic it has to be larger in size than ε₂ in both, and no such range is 0.05 eV wide. Within that stretch it comes nearest at 7.24 eV, where ε is 0.63 + 6.4i across c and −0.56 + 5.5i along c."]}, "run_times": {"this_property": ["r²SCAN single point with independent-particle optics (14 atoms, 300 k-points, 150-point k-mesh for the optics, 225 bands, k·p interpolation between the k-points): 2.6 min on 4 vCPUs (AMD EPYC)."]}}